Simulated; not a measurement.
{"formula": "HfO2", "space_group": "P4_2/nmc", "property": "a dopant's or impurity's charge states, levels and formation energy", "of": {"defect": "interstitial Mo"}, "series": ["Guests between the atoms in HfO2 (P4_2/nmc)", "Mo between the atoms in different crystals"], "results": {"r²SCAN": {"method": {"name": "r²SCAN supercell at one k-point, searched from several starting structures in PBEsol, corrected for its size, and set against HSE06's band edges, with the energies of the states that are stable or nearly so from a larger supercell of 144 atoms", "program": "VASP 6.6.1 for the supercells and the alignment of the band edges, and our DFT code for the host's permittivities, gap in HSE06 and competing phases, with our own scripts for the search, the relaxations and the size correction", "known_error": "As it's run here, against 10 measured levels of interstitials (all in Si or Ge), this method was 0.08 eV off on average, or 7% of the gap (18% at worst), where guessing mid-gap is 27% off. Any that it didn't find in the gap (2) count as at its edge. That passed our mark. As it's run here, against 33 measured levels of 4d and 5d metals on a site (21 in Si or Ge), this method was 0.18 eV off on average, or 14% of the gap (35% at worst), and mostly too high, where guessing mid-gap is 26% off. Any that it didn't find in the gap (5) count as at its edge. That passed our mark. The tests of the method as it's run here weren't blind: the calculation, and our rules for which values count, were refined after results on those cases had been seen, though nothing was fitted to them. Formation energies were checked only for 8 interstitial 3d metals in Si, and were 0.43 eV (16%) from measured ones on average, and mostly too low.", "formation_energies": "They are VASP's, all lowered by 0.09 eV, which is our DFT code's difference from it on single points at a charge of +2, each with its own elements. That is because VASP's PAW files here are lighter. At a charge of 0 the shifted energy still lies about 0.17 eV below our DFT code's."}, "values": {"host_band_gap_in_HSE06_eV": 6.37, "stable_charges": null, "transition_levels": [{"charges": "+6/+5", "above_valence_band_eV": null, "below_conduction_band_eV": null}, {"charges": "+5/+4", "above_valence_band_eV": null, "below_conduction_band_eV": null}, {"charges": "+4/+3", "above_valence_band_eV": null, "below_conduction_band_eV": null}, {"charges": "+3/+2", "above_valence_band_eV": null, "below_conduction_band_eV": null}, {"charges": "+2/+1", "above_valence_band_eV": 4.39}, {"charges": "+1/0", "above_valence_band_eV": 4.61, "below_conduction_band_eV": 1.76}], "formation_energy_with_fermi_level_at_valence_band_top_eV": {"+6": null, "+5": null, "+4": null, "+3": null, "+2": -2.81, "+1": 1.58, "0": 6.19}, "formation_energy_with_fermi_level_in_mid_gap_eV": null, "growth_for_these_energies": {"favours_the_defect": "most", "chemical_potentials_from_elements_at_0_K_eV": {"Mo": 0.0}, "in_equilibrium_with": ["elemental Mo"]}, "unpaired_electrons": {"+6": 0, "+5": 1, "+4": 0, "+3": 1, "+2": 0, "+1": 1, "0": 0}}, "bader_charges": {"method": "Bader's partition of r²SCAN's density in our DFT code, on VASP's structures and spins, in units of e. They are usually much smaller than formal charges.", "by_the_cell's_charge": {"+6": {"guest": 2.69, "nearest_neighbours": [{"element": "O", "count": 5, "mean_charge": -1.15, "in_the_perfect_crystal": -1.37}]}, "+5": {"guest": 2.42, "nearest_neighbours": [{"element": "O", "count": 8, "mean_charge": -1.26, "in_the_perfect_crystal": -1.37}]}, "+4": {"guest": 2.11, "nearest_neighbours": [{"element": "O", "count": 8, "mean_charge": -1.29, "in_the_perfect_crystal": -1.37}]}, "+3": {"guest": 1.79, "nearest_neighbours": [{"element": "O", "count": 8, "mean_charge": -1.32, "in_the_perfect_crystal": -1.37}]}, "+2": {"guest": 1.46, "nearest_neighbours": [{"element": "O", "count": 8, "mean_charge": -1.34, "in_the_perfect_crystal": -1.37}]}, "+1": {"guest": 1.14, "nearest_neighbours": [{"element": "Hf", "count": 1, "mean_charge": 2.52, "in_the_perfect_crystal": 2.74}, {"element": "O", "count": 6, "mean_charge": -1.34, "in_the_perfect_crystal": -1.37}]}, "0": {"guest": 0.86, "nearest_neighbours": [{"element": "Hf", "count": 1, "mean_charge": 2.4, "in_the_perfect_crystal": 2.74}, {"element": "O", "count": 6, "mean_charge": -1.35, "in_the_perfect_crystal": -1.37}]}}}, "second_code": {"method": "Our DFT code repeated the stable states in r²SCAN as single points on VASP's structures and spins, with its own PAW files and its own energies of the elements. It then searched each for a lower electronic state, with the spin free and the atoms held. The structures, the band edges, any change in a larger supercell and any hydrogen-like estimate are taken from the first calculation, so those aren't checked.", "levels_above_valence_band": {"(+2/+1)": {"VASP_eV": 4.39, "dft_eV": 4.5}, "(+1/0)": {"VASP_eV": 4.61, "dft_eV": 4.67, "difference_as_percent_of_the_gap": 0.9}}, "search_by_charge": {"+6": "It found no state more than 0.05 eV lower.", "+5": "It found no state more than 0.05 eV lower.", "+4": "It found no state more than 0.05 eV lower.", "+3": "It found no state more than 0.05 eV lower.", "+2": "It found no state more than 0.05 eV lower.", "+1": "It found no state more than 0.05 eV lower.", "0": "It found no state more than 0.05 eV lower."}}, "g0w0": {"method": "Our DFT code ran G₀W₀ from r²SCAN, without spin–orbit coupling, on the host's own cell, with a k-mesh of 4×4×3, and on the defect's closed shells, with the supercell's 60 sites and one k-point. A closed shell's quasiparticle gives the level with the atoms held, and our own code corrects that for the cell's size, taking its charge as a point. VASP's energy of the relaxation that follows is added where an electron leaves, and subtracted where one arrives. A level that takes several electrons at once is the mean of its steps. These levels weren't converged in the cell's size or checked against measurements, and a d or f level can depend strongly on the functional from which G₀W₀ starts.", "host's_gap_eV": 6.73, "levels": {"(+2/+1)": {"r²SCAN's_level_as_percent_of_HSE06's_gap": 69, "G₀W₀'s_level_above_its_valence_band_eV": 4.63, "as_percent_of_its_gap": 69, "steps": [{"from_charge": 2, "to_charge": 1, "G₀W₀'s_level_with_the_atoms_held_eV": 6.22, "r²SCAN's_relaxation_energy_eV": 1.58, "change_in_a_larger_supercell_eV": -0.01}]}, "(+1/0)": {"r²SCAN's_level_as_percent_of_HSE06's_gap": 72, "G₀W₀'s_level_above_its_valence_band_eV": 4.73, "as_percent_of_its_gap": 70, "steps": [{"from_charge": 0, "to_charge": 1, "G₀W₀'s_level_with_the_atoms_held_eV": 3.83, "r²SCAN's_relaxation_energy_eV": 0.82, "change_in_a_larger_supercell_eV": 0.08}]}}}}, "HSE06": {"method": {"name": "HSE06 supercell at one k-point, with the atoms relaxed from where r²SCAN left them after a search in PBEsol, and corrected for its size, with r²SCAN's changes of energy in a larger supercell of 144 atoms", "program": "Our DFT code, after the semilocal runs in VASP 6.6.1, with our own scripts for the search, the relaxations and the size correction", "known_error": "As it's run here, against 9 measured levels of interstitials (all in Si or Ge), this method was 0.13 eV off on average, or 12% of the gap (28% at worst), where guessing mid-gap is 26% off. Any that it didn't find in the gap (2) count as at its edge. That missed our pass mark, since it lacked over a fifth of the levels. It gave no value for 1 more. As it's run here, against 33 measured levels of 4d and 5d metals on a site (21 in Si or Ge), this method was 0.12 eV off on average, or 10% of the gap (32% at worst), and mostly too high, where guessing mid-gap is 26% off. Any that it didn't find in the gap (6) count as at its edge. That passed our mark. The tests of the method as it's run here weren't blind: the calculation, and our rules for which values count, were refined after results on those cases had been seen, though nothing was fitted to them."}, "values": {"host_band_gap_eV": 6.33, "stable_charges": null, "transition_levels": [{"charges": "+6/+5", "above_valence_band_eV": null, "below_conduction_band_eV": null}, {"charges": "+5/+3", "above_valence_band_eV": null, "below_conduction_band_eV": null}, {"charges": "+3/+2", "above_valence_band_eV": null, "below_conduction_band_eV": null}, {"charges": "+2/+1", "above_valence_band_eV": 4.64, "below_conduction_band_eV": 1.69}, {"charges": "+1/0", "above_valence_band_eV": 4.76, "below_conduction_band_eV": 1.57}]}}, "DD-RSH-CAM": {"method": {"name": "DD-RSH-CAM supercell at one k-point, with the atoms relaxed from where r²SCAN left them after a search in PBEsol, and corrected for its size, with r²SCAN's changes of energy in a larger supercell of 144 atoms", "program": "Our DFT code, after the semilocal runs in VASP 6.6.1, with our own scripts for the search, the relaxations and the size correction", "known_error": "As it's run here, against 9 measured levels of interstitials (all in Si or Ge), this method was 0.23 eV off on average, or 20% of the gap (54% at worst), and mostly too high, where guessing mid-gap is 26% off. Any that it didn't find in the gap (2) count as at its edge. That missed our pass mark, since it lacked over a fifth of the levels. It gave no value for 1 more. As it's run here, against 31 measured levels of 4d and 5d metals on a site (21 in Si or Ge), this method was 0.17 eV off on average, or 13% of the gap (32% at worst), and mostly too high, where guessing mid-gap is 25% off. Any that it didn't find in the gap (6) count as at its edge. That passed our mark. It gave no value for 2 more. The tests of the method as it's run here weren't blind: the calculation, and our rules for which values count, were refined after results on those cases had been seen, though nothing was fitted to them."}, "values": {"host_band_gap_eV": 7.35, "stable_charges": null, "transition_levels": [{"charges": "+6/+5", "above_valence_band_eV": null, "below_conduction_band_eV": null}, {"charges": "+5/+3", "above_valence_band_eV": null, "below_conduction_band_eV": null}, {"charges": "+3/+2", "above_valence_band_eV": null, "below_conduction_band_eV": null}, {"charges": "+2/+1", "above_valence_band_eV": 5.24, "below_conduction_band_eV": 2.11}, {"charges": "+1/0", "above_valence_band_eV": 5.48, "below_conduction_band_eV": 1.87}]}}}, "explaining_quantities": {"about": "These are for the first supercell, and the charges that came out stable, except those whose energy is only an estimate. Each functional relaxes from the last one's structure, and stops once it's predicted to gain under 8 meV more (16 in r²SCAN, after its first step), so distances may be a few hundredths of an Å off its own minimum, or still the last one's. One k-point can split bonds that should be equal, by as much as 6% for a soft centre in a narrow gap, and so a splitting of that size doesn't show a real distortion. A guest's move off its site may be false too. Orbitals are Kohn–Sham ones at the supercell's one k-point, which misses the band edges, and count from that functional's own valence-band top with no correction for the cell's charge, so they aren't transition levels. The nearest atoms needn't all be bonded.", "host_band_edges_on_r²SCAN's_structure_with_the_mean_potentials_aligned": {"r²SCAN": {"valence_band_top_eV": 0.0, "conduction_band_bottom_eV": 5.25}, "HSE06": {"valence_band_top_eV": -0.68, "conduction_band_bottom_eV": 5.68}}, "host_static_permittivity_in_r²SCAN_principal_values": [16.7, 175.3, 175.3], "r²SCAN": {"moments_and_shares": "within VASP's atomic spheres", "by_charge": {"+6": {"is_settled": false, "nearest_atoms_Å": {"O": [1.87, 1.88, 2.19, 2.25]}, "largest_move_of_a_host_atom_Å": 0.42, "the_cell's_moment_μB": 0, "highest_filled_orbital": {"eV": -0.18, "percent_on_the_guest": 1}, "lowest_empty_orbital": {"eV": 2.06, "percent_on_the_guest": 61}}, "+5": {"is_settled": false, "nearest_atoms_Å": {"O": [2.0, 2.0, 2.01, 2.01, 2.14, 2.15, 2.19, 2.22]}, "largest_move_of_a_host_atom_Å": 0.47, "the_cell's_moment_μB": 1, "moment_on_the_guest_μB": 0.7, "highest_filled_orbital": {"eV": 1.16, "percent_on_the_guest": 56}, "lowest_empty_orbital": {"eV": 2.42, "percent_on_the_guest": 60}}, "+4": {"is_settled": false, "nearest_atoms_Å": {"O": [2.09, 2.1, 2.11, 2.11, 2.13, 2.13, 2.13, 2.15]}, "largest_move_of_a_host_atom_Å": 0.46, "the_cell's_moment_μB": 0, "highest_filled_orbital": {"eV": 1.41, "percent_on_the_guest": 58}, "lowest_empty_orbital": {"eV": 2.74, "percent_on_the_guest": 63}}, "+3": {"is_settled": false, "nearest_atoms_Å": {"O": [2.1, 2.1, 2.1, 2.1, 2.24, 2.24, 2.24, 2.25]}, "largest_move_of_a_host_atom_Å": 0.32, "the_cell's_moment_μB": 1, "moment_on_the_guest_μB": 0.68, "highest_filled_orbital": {"eV": 1.54, "percent_on_the_guest": 58}, "lowest_empty_orbital": {"eV": 2.68, "percent_on_the_guest": 60}}, "+2": {"is_settled": false, "nearest_atoms_Å": {"O": [2.12, 2.12, 2.12, 2.12, 2.27, 2.27, 2.27, 2.27]}, "largest_move_of_a_host_atom_Å": 0.19, "the_cell's_moment_μB": 0, "highest_filled_orbital": {"eV": 1.78, "percent_on_the_guest": 59}, "lowest_empty_orbital": {"eV": 4.91, "percent_on_the_guest": 56}}, "+1": {"is_settled": false, "nearest_atoms_Å": {"O": [2.13, 2.13, 2.14, 2.14, 2.21, 2.21], "Hf": [2.58]}, "largest_move_of_a_host_atom_Å": 0.33, "the_cell's_moment_μB": 1, "moment_on_the_guest_μB": 0.76, "highest_filled_orbital": {"eV": 2.93, "percent_on_the_guest": 68}, "lowest_empty_orbital": {"eV": 4.32, "percent_on_the_guest": 56}}, "0": {"is_settled": false, "nearest_atoms_Å": {"O": [2.11, 2.11, 2.17, 2.17, 2.26, 2.26], "Hf": [2.51]}, "largest_move_of_a_host_atom_Å": 0.43, "the_cell's_moment_μB": 0, "highest_filled_orbital": {"eV": 3.51, "percent_on_the_guest": 63}, "lowest_empty_orbital": {"eV": 5.44, "percent_on_the_guest": 4}}}}, "HSE06": {"moments_and_shares": "Hirshfeld's and Voronoi's, in our DFT code", "by_charge": {"+6": {"is_settled": false, "nearest_atoms_Å": {"O": [1.86, 1.86, 2.17, 2.23]}, "largest_move_of_a_host_atom_Å": 0.41, "the_cell's_moment_μB": 0, "highest_filled_orbital": {"eV": -0.21, "percent_on_the_guest": 0}, "lowest_empty_orbital": {"eV": 3.15, "percent_on_the_guest": 49}}, "+5": {"is_settled": false, "nearest_atoms_Å": {"O": [2.0, 2.0, 2.12, 2.12, 2.16, 2.19]}, "largest_move_of_a_host_atom_Å": 0.46, "the_cell's_moment_μB": 1, "moment_on_the_guest_μB": 0.64, "highest_filled_orbital": {"eV": 1.16, "percent_on_the_guest": 45}, "lowest_empty_orbital": {"eV": 3.52, "percent_on_the_guest": 46}}, "+3": {"is_settled": false, "nearest_atoms_Å": {"O": [2.09, 2.09, 2.09, 2.09, 2.21, 2.22, 2.22, 2.22]}, "largest_move_of_a_host_atom_Å": 0.31, "the_cell's_moment_μB": 1, "moment_on_the_guest_μB": 0.65, "highest_filled_orbital": {"eV": 1.72, "percent_on_the_guest": 48}, "lowest_empty_orbital": {"eV": 3.88, "percent_on_the_guest": 48}}, "+2": {"is_settled": false, "nearest_atoms_Å": {"O": [2.12, 2.12, 2.12, 2.12, 2.25, 2.25, 2.25, 2.25]}, "largest_move_of_a_host_atom_Å": 0.19, "the_cell's_moment_μB": 0, "highest_filled_orbital": {"eV": 2.02, "percent_on_the_guest": 50}, "lowest_empty_orbital": {"eV": 6.29, "percent_on_the_guest": 35}}, "+1": {"is_settled": false, "nearest_atoms_Å": {"O": [2.12, 2.12, 2.13, 2.13, 2.19, 2.19, 2.64, 2.65], "Hf": [2.6]}, "largest_move_of_a_host_atom_Å": 0.33, "the_cell's_moment_μB": 1, "moment_on_the_guest_μB": 0.69, "highest_filled_orbital": {"eV": 3.27, "percent_on_the_guest": 58}, "lowest_empty_orbital": {"eV": 5.65, "percent_on_the_guest": 40}}, "0": {"is_settled": false, "nearest_atoms_Å": {"O": [2.09, 2.09, 2.16, 2.16, 2.25, 2.25], "Hf": [2.49]}, "largest_move_of_a_host_atom_Å": 0.41, "the_cell's_moment_μB": 0, "highest_filled_orbital": {"eV": 3.84, "percent_on_the_guest": 53}, "lowest_empty_orbital": {"eV": 6.54, "percent_on_the_guest": 2}}}}, "DD-RSH-CAM": {"moments_and_shares": "Hirshfeld's and Voronoi's, in our DFT code", "by_charge": {"+6": {"is_settled": false, "nearest_atoms_Å": {"O": [1.85, 2.17, 2.23]}, "largest_move_of_a_host_atom_Å": 0.41, "the_cell's_moment_μB": 0, "highest_filled_orbital": {"eV": -0.25, "percent_on_the_guest": 0}, "lowest_empty_orbital": {"eV": 4.21, "percent_on_the_guest": 49}}, "+5": {"is_settled": false, "nearest_atoms_Å": {"O": [1.99, 1.99, 2.12, 2.12, 2.16, 2.19]}, "largest_move_of_a_host_atom_Å": 0.46, "the_cell's_moment_μB": 1, "moment_on_the_guest_μB": 0.68, "highest_filled_orbital": {"percent_on_the_guest": 46}, "lowest_empty_orbital": {"eV": 4.51, "percent_on_the_guest": 46}}, "+3": {"is_settled": false, "nearest_atoms_Å": {"O": [2.09, 2.09, 2.09, 2.09, 2.21, 2.22, 2.22, 2.22]}, "largest_move_of_a_host_atom_Å": 0.31, "the_cell's_moment_μB": 1, "moment_on_the_guest_μB": 0.68, "highest_filled_orbital": {"eV": 1.87, "percent_on_the_guest": 49}, "lowest_empty_orbital": {"eV": 4.95, "percent_on_the_guest": 47}}, "+2": {"is_settled": false, "nearest_atoms_Å": {"O": [2.11, 2.11, 2.11, 2.11, 2.25, 2.25, 2.25, 2.25]}, "largest_move_of_a_host_atom_Å": 0.19, "the_cell's_moment_μB": 0, "highest_filled_orbital": {"eV": 2.18, "percent_on_the_guest": 51}, "lowest_empty_orbital": {"eV": 7.38, "percent_on_the_guest": 29}}, "+1": {"is_settled": false, "nearest_atoms_Å": {"O": [2.12, 2.12, 2.13, 2.13, 2.19, 2.19], "Hf": [2.6]}, "largest_move_of_a_host_atom_Å": 0.33, "the_cell's_moment_μB": 1, "moment_on_the_guest_μB": 0.72, "highest_filled_orbital": {"eV": 3.34, "percent_on_the_guest": 59}, "lowest_empty_orbital": {"eV": 6.74, "percent_on_the_guest": 37}}, "0": {"is_settled": false, "nearest_atoms_Å": {"O": [2.09, 2.1, 2.15, 2.16, 2.24, 2.24], "Hf": [2.49]}, "largest_move_of_a_host_atom_Å": 0.41, "the_cell's_moment_μB": 0, "highest_filled_orbital": {"eV": 4.1, "percent_on_the_guest": 54}, "lowest_empty_orbital": {"eV": 7.57, "percent_on_the_guest": 1}}}}}, "structure": {"host": {"relaxed_in": "r²SCAN", "relaxed_by": "our DFT code", "origin_choice": 2, "cell": {"a": 3.576, "c": 5.202}, "sites": [["Hf", "2a", 0.75, 0.25, 0.75], ["O", "4d", 0.25, 0.25, 0.0538]], "starting_structure": "a calculated one from the Materials Project"}, "defect_in_r²SCAN": {"supercell_vectors_Å": [[3.576, 7.153, -5.202], [3.576, 7.153, 5.202], [7.153, -3.576, -5.202]], "the_16_nearest_atoms_from_the_guest_by_charge_Å": {"+6, not settled": [["O", -1.71, 0.11, -0.68], ["O", 0.1, -1.7, 0.71], ["O", 1.68, 0.13, -0.82], ["O", 0.05, 1.69, 0.82], ["O", -0.06, -1.43, -1.66], ["O", -1.48, -0.16, 1.69], ["O", 1.71, -0.04, 1.62], ["O", -0.11, 1.76, -1.63], ["Hf", -1.99, -1.95, 0.1], ["Hf", 2.2, -1.81, 0.06], ["Hf", -1.89, 2.18, -0.08], ["Hf", 2.03, 2.13, 0.04], ["Hf", 0.12, 0.16, -2.99], ["Hf", 0.1, 0.11, 3.01], ["O", -1.77, 0.03, -3.59], ["O", -3.37, -1.61, -1.43]], "+5, not settled": [["O", 1.83, 0.05, -0.8], ["O", -1.85, -0.01, -0.75], ["O", 0.02, -1.86, 0.76], ["O", 0.02, 1.85, 0.79], ["O", -1.44, -0.02, 1.59], ["O", 1.48, -0.02, 1.56], ["O", 0.0, -1.48, -1.61], ["O", -0.07, 1.54, -1.6], ["Hf", 2.06, -1.89, 0.12], ["Hf", -2.0, 1.96, 0.09], ["Hf", -1.99, -1.97, 0.12], ["Hf", 2.02, 2.0, 0.11], ["Hf", 0.04, 0.03, -3.02], ["Hf", 0.02, 0.02, 3.04], ["O", -1.88, 0.01, -3.63], ["O", -1.71, -3.58, -1.03]], "+4, not settled": [["O", 1.42, -0.02, 1.54], ["O", -1.42, -0.01, 1.55], ["O", 1.94, 0.05, -0.84], ["O", -1.96, -0.04, -0.8], ["O", 0.02, 1.96, 0.84], ["O", -0.07, 1.46, -1.55], ["O", 0.0, -1.97, 0.8], ["O", 0.03, -1.47, -1.57], ["Hf", 1.98, -1.87, 0.06], ["Hf", -1.94, 1.91, 0.05], ["Hf", -1.96, -1.95, 0.06], ["Hf", 1.96, 1.96, 0.05], ["Hf", 0.03, 0.02, -3.04], ["Hf", 0.01, 0.02, 3.05], ["O", -3.58, 1.58, 1.14], ["O", -1.66, -3.58, -1.06]], "+3, not settled": [["O", 1.86, 0.0, -0.96], ["O", -1.88, 0.0, -0.93], ["O", 0.0, 1.87, 0.95], ["O", 0.01, -1.88, 0.94], ["O", 1.63, 0.0, 1.54], ["O", -1.62, -0.01, 1.55], ["O", 0.0, -1.62, -1.55], ["O", -0.01, 1.63, -1.54], ["Hf", -1.92, -1.93, 0.01], ["Hf", 1.93, 1.94, 0.0], ["Hf", -1.94, 1.93, 0.0], ["Hf", 1.95, -1.91, 0.01], ["Hf", 0.0, 0.01, 2.91], ["Hf", 0.02, 0.01, -2.92], ["O", -1.86, -0.02, -3.65], ["O", 0.03, -1.87, 3.66]], "+2, not settled": [["O", -1.86, 0.0, -1.03], ["O", 0.0, -1.86, 1.02], ["O", 1.86, 0.0, -1.02], ["O", 0.0, 1.86, 1.03], ["O", 0.0, 1.7, -1.5], ["O", -1.7, 0.0, 1.5], ["O", 1.7, 0.01, 1.5], ["O", 0.01, -1.7, -1.5], ["Hf", 1.92, -1.91, 0.0], ["Hf", -1.91, -1.92, 0.0], ["Hf", 1.91, 1.92, 0.0], ["Hf", -1.92, 1.91, 0.0], ["Hf", 0.0, 0.01, 2.79], ["Hf", 0.0, 0.0, -2.79], ["O", 0.02, -1.84, 3.67], ["O", 1.84, 0.03, -3.67]], "+1, not settled": [["O", 0.01, 2.05, 0.56], ["O", -0.01, -2.06, 0.56], ["O", -1.69, 0.0, 1.31], ["O", 1.69, -0.01, 1.31], ["O", 1.81, 0.0, -1.27], ["O", -1.81, 0.01, -1.27], ["Hf", 0.0, 0.0, 2.58], ["O", -0.01, -1.79, -1.98], ["O", 0.01, 1.8, -1.98], ["Hf", 1.89, -1.92, -0.37], ["Hf", -1.89, 1.93, -0.37], ["Hf", -1.89, -1.92, -0.42], ["Hf", 1.88, 1.93, -0.42], ["Hf", 0.0, 0.0, -3.03], ["O", 0.06, -1.87, 3.29], ["O", -0.06, 1.88, 3.29]], "0, not settled": [["O", 1.7, 0.01, 1.24], ["O", -1.7, -0.04, 1.24], ["O", -0.01, -2.14, 0.36], ["O", 0.01, 2.14, 0.37], ["O", -1.78, 0.02, -1.39], ["O", 1.78, 0.0, -1.39], ["Hf", 0.0, 0.01, 2.51], ["Hf", 1.84, -1.91, -0.57], ["Hf", -1.84, 1.92, -0.57], ["Hf", -1.85, -1.9, -0.61], ["Hf", 1.84, 1.92, -0.62], ["O", 0.01, -1.81, -2.2], ["O", 0.0, 1.83, -2.19], ["Hf", 0.0, 0.01, -3.16], ["O", 0.07, -1.9, 3.12], ["O", -0.07, 1.92, 3.13]]}}}, "notes": {"on all the methods": ["Charges from +6 to 0 were calculated, in a supercell of 60 atoms whose images lie 9.5 Å apart. There, at one mean-value k-point, away from Γ, VASP relaxed 77 defect structures with PBEsol, and then, with r²SCAN, the best at each charge that the defect held. A relaxation stops, often at its first step in the second functional, once it is predicted to gain under 4 meV more in the first or 8 meV in the second (16 after its first step), and that gain is counted. One that runs out of steps may have up to 50 meV left. The size correction (after Kumagai and Oba) uses a static permittivity of 17 to 175 by axis. Of the structures in PBEsol, 52 began from random places, at charges of +6, +5, +4, +3, +2, +1 and 0, and seven of these came to no usable end. Where PBEsol left other forms near the best there, the lowest few were relaxed in r²SCAN too. Last, six in PBEsol began from the best structure of a nearby charge. That stage found no clearly lower state that is counted. Since the first supercell's size can decide between close structures, one more of them, at a charge of +5, was relaxed in r²SCAN in a larger one too. No clearly lower state came of that.", "Only its likeliest places and some random ones were calculated, so a lower one may have been missed.", "A guest that takes a host atom's site, and leaves that atom between the others, can count as this defect too, but the search often misses such forms. The values aren't compared with those of the two as separate defects, which may cost less.", "Only the nearest neighbours are listed, so longer bonds may be left out.", "Every value leaves out spin–orbit coupling, which in r²SCAN hardly changes the host's gap.", "The host was relaxed with its symmetry kept. On a coarser k-mesh that both codes took, VASP's gap with the supercell's PAW files differs from our DFT code's in HSE06 by −0.059 eV (−0.9%), and in DD-RSH-CAM by −0.156 eV (−2.1%). The conduction-band bottom is set by our DFT code's gap, so depths below it from VASP's cells would change by as much against VASP's own.", "DD-RSH-CAM's share of exact exchange comes from the electronic permittivity in r²SCAN, and wasn't made self-consistent. Fitted to the screening in the random-phase approximation on r²SCAN's bands, its inverse range is 1.53 Å⁻¹.", "The search can still miss a lower structure. In 91 settled defects of a random sample, twelve further random starting structures at each charge that they held lowered the least energy at some Fermi level by over 0.1 eV in 11, in r²SCAN's first supercell. The median of those falls was 0.4 eV (17% of the gap), and the largest 1.9 eV. Counting unstable charges too, 27 of 424 states fell by over 0.1 eV. This record's values include no such further random structures.", "To scale any error here, 0.1 eV is 1.6% of this crystal's gap in HSE06. The tests and other runs of ours that the methods' notes cite mostly used earlier builds of the programs."], "on r²SCAN": ["Aligned by the mean electrostatic potential, HSE06's valence-band top lies 0.68 eV below r²SCAN's, and its conduction-band bottom 0.43 eV above r²SCAN's, whose gap is 5.25 eV with the supercell's settings. Unless it is said below, a deep level stays put while those edges move, so its depth changes by that edge's shift.", "With r²SCAN, VASP also relaxed the states that are stable or nearly so in a larger supercell, of 144 atoms whose images lie 12.6 Å apart, and corrected them likewise. That changed their energies by −1.60 eV at +6, −0.71 eV at +5, −0.11 eV at +4, −0.14 eV at +3, −0.01 eV at +2, −0.03 eV at +1 and +0.05 eV at 0. The results include those changes, while the structures and the relaxation that follows a capture are the first cell's. Any other charge takes the change of the nearest one that was repeated. Counting from the valence-band top, the first cell alone gave (+6/+5) at 1.75 eV; (+5/+4) at 2.06 eV; (+4/+3) at 2.71 eV; (+3/+2) at 2.80 eV; (+2/+1) at 4.40 eV; (+1/0) at 4.53 eV. Not all of that is settled. A still larger cell might move (+6/+5), (+5/+4) and (+3/+2) by up to as much again, either way.", "At a charge of +4, it has 8 O at 2.09 to 2.15 Å. At a charge of +3, with one unpaired electron and 74% of the atoms' spin on one Mo, it has 8 O at 2.10 to 2.25 Å. At a charge of +5, with one unpaired electron and 74% of the atoms' spin on one Mo, it has 8 O at 2.00 to 2.22 Å. At a charge of +2, it has 8 O at 2.12 to 2.27 Å.", "The following capture's numbers are only for information, and aren't settled, since the energy of one of its two charges isn't. At a charge of +3 the defect can capture an electron from the conduction-band bottom, which frees 3.44 eV. The atoms then move, by 3.1 amu^½ Å in mass-weighted distance, and give 0.92 eV to phonons, so the emission peaks at 2.53 eV. Of that relaxation, 0.43 eV is the correction for the cell's size, mostly for the ions' polarisation beyond it. The motion and its forces are only those within the cell. By the forces that set off that motion, the phonons' mean energy is 60 meV, and so the Huang–Rhys factor is 15. That makes the band 0.55 eV wide at half its height in the cold, and 0.61 eV at 300 K. The two states' parabolas cross 1.7 eV up, which is the classical barrier to capture without light. Any error in HSE06's gap passes into these energies.", "At a charge of 0 at least one starting structure didn't settle, or moved atoms too far out for this cell, and is left out. Where Mo has a partly filled d or f shell, its levels are less sure, since r²SCAN misplaces such a shell. At a charge of +6 the search's last stage found a form 1.9 eV lower in PBEsol. It isn't counted, since it moved atoms too far out for this cell, may have distorted the crystal as a whole, or didn't settle in r²SCAN, so such a state isn't ruled out, and the energy and levels at that charge may be off by as much. At a charge of +5 the search's last stage found a form 1.2 eV lower in PBEsol. It isn't counted, since it moved atoms too far out for this cell, may have distorted the crystal as a whole, or didn't settle in r²SCAN, so such a state isn't ruled out, and the energy and levels at that charge may be off by as much. No run was made at a negative charge, since the search stops where PBEsol shows no level of the defect's own for more electrons, so such a state isn't ruled out. At a charge of +6 the correction for the cell's size is 3.7 eV. It takes the charge as a point, and hasn't been tested here at so high a charge, so what rests on that state is less sure than usual.", "At a charge of +6 a lower form was found that couldn't be counted, so its energy and levels aren't settled. At a charge of +5 a lower form was found that couldn't be counted, so its energy and levels aren't settled. A form at a charge of +5, which couldn't be counted, may leave +3 unstable, so the energy and levels at +3 aren't settled. A form at a charge of +5, which couldn't be counted, may leave +4 unstable, so the energy and levels at +4 aren't settled. That charge may be the lowest in mid-gap, so the energy there isn't settled.", "These numbers aren't settled, and are only for information. The charges that came out stable are +6, +5, +4, +3, +2, +1 and 0. With the Fermi level at the valence-band top, the formation energy came out at −13.71 eV at a charge of +6, −11.07 eV at +5, −8.41 eV at +4 and −5.73 eV at +3. Counted from the valence-band top, the runs put the level (+6/+5) at 2.64 eV, the level (+5/+4) at 2.66 eV, the level (+4/+3) at 2.68 eV and the level (+3/+2) at 2.92 eV. In mid-gap the formation energy came out at 3.56 eV.", "With the Fermi level less than 1.40 eV above the valence-band top its energy is below zero, so it would form until it had pushed the Fermi level back.", "The size correction reaches 3.7 eV in the first supercell, so the energy at a charge of +6, +5, +4 and +3 is less sure. The charge +1 is stable by only 0.11 eV, which is within this method's error, so it may not be stable at all. Its structure at a charge of +1 and 0 isn't described here, and may differ by bonds that are broken or made. HSE06 often makes so wide a gap too narrow, by a few tenths of an eV or, in the widest, by over 2 eV, so levels may lie further from one edge or both than is given, and one just inside the true gap may be missed. The edges' error also passes into the formation energies of charged states, and of those with a shallow or localised carrier.", "The chemical potentials rest on energies at 0 K in r²SCAN, by our DFT code, of the elements, the host and any competing phases, each relaxed within its symmetry and searched for lower magnetic states in small cells. Those phases were picked from lists of known and predicted crystals by earlier calculations and learned potentials' estimates, so one may have been missed. Unmeasured cells that seem to be only the host with a little of the guest weren't counted."], "on HSE06": ["Our DFT code then relaxed the perfect cell and eight of the defect's structures in HSE06, on the same lattice. The perfect cell's atoms moved by up to 0.02 Å, which gained 0.04 eV, and the defect's structures were given the same moves beforehand. The valence-band top and the gap of 6.33 eV are HSE06's by our DFT code for the crystal's own cell, whose atoms were relaxed likewise, but on a k-mesh and with its symmetry kept. That narrowed the gap by 0.03 eV.", "The study in r²SCAN has these doubts. At a charge of +6 a lower form was found that couldn't be counted, so its energy and levels aren't settled. At a charge of +5 a lower form was found that couldn't be counted, so its energy and levels aren't settled. A form at a charge of +5, which couldn't be counted, may leave +3 unstable, so the energy and levels at +3 aren't settled. A form at a charge of +5, which couldn't be counted, may leave +4 unstable, so the energy and levels at +4 aren't settled. That charge may be the lowest in mid-gap, so the energy there isn't settled. The hybrid started only from its structures, so a level beside a charge of +6, +5, +4 and +3 isn't settled here either.", "At each structure's end our DFT code searched for a lower electronic state, with the net spin free. The atoms were held in that search, so it can miss a state that is lower only once they have moved. For the states that count it found none more than 0.03 eV lower.", "With r²SCAN, VASP also relaxed the states that are stable or nearly so in a larger supercell, of 144 atoms whose images lie 12.6 Å apart, and corrected them likewise. That changed their energies by −1.60 eV at +6, −0.71 eV at +5, −0.11 eV at +4, −0.14 eV at +3, −0.01 eV at +2, −0.03 eV at +1 and +0.05 eV at 0. HSE06 wasn't run in that cell, and its energies at those charges are given the same changes. A still larger cell might move a level by up to as much again, either way. Any other charge takes the change of the nearest one that was repeated.", "As the Fermi level rises through the gap, the defect's charge seems to go from +6 to +5, then +3, then +2, then +1, then 0. (+6/+5) isn't settled, and came out 2.58 eV above the valence-band top and 3.76 eV below the conduction-band bottom. (+5/+3) isn't settled, and came out 2.58 eV above the valence-band top and 3.75 eV below the conduction-band bottom. It takes more than one electron at once, but there the charge +4 lies 0.02 eV higher, so near that a negative U isn't shown. (+3/+2) isn't settled, and came out 2.88 eV above the valence-band top and 3.45 eV below the conduction-band bottom. (+2/+1) lies 4.64 eV above the valence-band top and 1.69 eV below the conduction-band bottom. (+1/0) lies 4.76 eV above the valence-band top and 1.57 eV below the conduction-band bottom. No negative state was found to be stable in the gap.", "Counting from the valence-band top, the study from r²SCAN's energies, in HSE06's gap of 6.37 eV on r²SCAN's structure, has (+6/+5) at 2.64 eV; (+5/+4) at 2.66 eV; (+4/+3) at 2.68 eV; (+3/+2) at 2.92 eV; (+2/+1) at 4.39 eV; (+1/0) at 4.61 eV. Not all of that study's levels are settled.", "At a charge of +3, with one unpaired electron and 65% of the atoms' spin on one Mo, it has 8 O at 2.09 to 2.22 Å. At a charge of +2, it has 8 O at 2.12 to 2.25 Å. At a charge of +1, with one unpaired electron and 69% of the atoms' spin on one Mo, it has 6 O at 2.12 to 2.19 Å.", "The defect's own relaxation in HSE06 gained 0.07 eV at +6, 0.04 eV at +5, 0.03 eV at +4, 0.02 eV at +3, 0.02 eV at +2, 0.03 eV at +1 and 0.03 eV at 0.", "The following capture's numbers are only for information, and aren't settled, since its level isn't. At a charge of +3 the defect can capture an electron from the conduction-band bottom, which frees 3.45 eV. Of that relaxation, 0.45 eV is the correction for the cell's size, mostly for the ions' polarisation beyond it. The motion and its forces are only those within the cell. By the forces that set off that motion, the phonons' mean energy is 61 meV, and so the Huang–Rhys factor is 17. That makes the band 0.59 eV wide at half its height in the cold, and 0.65 eV at 300 K. The two states' parabolas cross 1.4 eV up, which is the classical barrier to capture without light. Any error in HSE06's gap passes into these energies.", "At a charge of 0 at least one starting structure didn't settle, or moved atoms too far out for this cell, and is left out. Where Mo has a partly filled d or f shell, its levels are less sure, since its starting structures and spins come from semilocal functionals, and a hybrid too can misplace such a shell. At a charge of +6 the search's last stage found a form 1.9 eV lower in PBEsol. It isn't counted, since it moved atoms too far out for this cell, may have distorted the crystal as a whole, or didn't settle in r²SCAN, so such a state isn't ruled out, and the energy and levels at that charge may be off by as much. At a charge of +5 the search's last stage found a form 1.2 eV lower in PBEsol. It isn't counted, since it moved atoms too far out for this cell, may have distorted the crystal as a whole, or didn't settle in r²SCAN, so such a state isn't ruled out, and the energy and levels at that charge may be off by as much. No run was made at a negative charge, since the search stops where PBEsol shows no level of the defect's own for more electrons, so such a state isn't ruled out. At a charge of +6 the correction for the cell's size is 1.7 eV. It takes the charge as a point, and hasn't been tested here at so high a charge, so what rests on that state is less sure than usual.", "The charge +1 is stable by only 0.06 eV, which is within this method's error, so it may not be stable at all. HSE06 often makes so wide a gap too narrow, by a few tenths of an eV or, in the widest, by over 2 eV, so levels may lie further from one edge or both than is given, and one just inside the true gap may be missed."], "on DD-RSH-CAM": ["Our DFT code then relaxed the perfect cell and eight of the defect's structures in DD-RSH-CAM, on the same lattice. The perfect cell's atoms moved by up to 0.02 Å, which gained 0.02 eV, and the defect's structures were given the same moves beforehand. The valence-band top and the gap of 7.35 eV are DD-RSH-CAM's by our DFT code for the crystal's own cell, whose atoms were relaxed likewise, but on a k-mesh and with its symmetry kept. That narrowed the gap by 0.01 eV. DD-RSH-CAM's share of exact exchange falls from 100% at short range to 21% at long range, which is the inverse of the crystal's electronic permittivity, and is half way between at 0.3 Å. Where a band edge is made of d levels whose shell isn't full, DD-RSH-CAM's gap can be far too wide: by 1 to 3 eV in the monoxides from MnO to NiO (Liu et al., 2020, J. Phys.: Condens. Matter 32, 015502). In our tests it is 0.7 eV too wide in TiO₂, whose shell is empty, and in LiCoO₂, whose cobalt has no moment, it is 6.5 eV where HSE06 gives 4.2.", "The study in r²SCAN has these doubts. At a charge of +6 a lower form was found that couldn't be counted, so its energy and levels aren't settled. At a charge of +5 a lower form was found that couldn't be counted, so its energy and levels aren't settled. A form at a charge of +5, which couldn't be counted, may leave +3 unstable, so the energy and levels at +3 aren't settled. A form at a charge of +5, which couldn't be counted, may leave +4 unstable, so the energy and levels at +4 aren't settled. That charge may be the lowest in mid-gap, so the energy there isn't settled. The hybrid started only from its structures, so a level beside a charge of +6, +5, +4 and +3 isn't settled here either.", "At each structure's end our DFT code searched for a lower electronic state, with the net spin free. The atoms were held in that search, so it can miss a state that is lower only once they have moved. For the states that count it found none more than 0.03 eV lower.", "With r²SCAN, VASP also relaxed the states that are stable or nearly so in a larger supercell, of 144 atoms whose images lie 12.6 Å apart, and corrected them likewise. That changed their energies by −1.60 eV at +6, −0.71 eV at +5, −0.11 eV at +4, −0.14 eV at +3, −0.01 eV at +2, −0.03 eV at +1 and +0.05 eV at 0. DD-RSH-CAM wasn't run in that cell, and its energies at those charges are given the same changes. A still larger cell might move a level by up to as much again, either way. Any other charge takes the change of the nearest one that was repeated.", "As the Fermi level rises through the gap, the defect's charge seems to go from +6 to +5, then +3, then +2, then +1, then 0. (+6/+5) isn't settled, and came out 2.98 eV above the valence-band top and 4.37 eV below the conduction-band bottom. (+5/+3) isn't settled, and came out 3.16 eV above the valence-band top and 4.19 eV below the conduction-band bottom. It takes more than one electron at once, but there the charge +4 lies 0.02 eV higher, so near that a negative U isn't shown. (+3/+2) isn't settled, and came out 3.51 eV above the valence-band top and 3.84 eV below the conduction-band bottom. (+2/+1) lies 5.24 eV above the valence-band top and 2.11 eV below the conduction-band bottom. (+1/0) lies 5.48 eV above the valence-band top and 1.87 eV below the conduction-band bottom. No negative state was found to be stable in the gap.", "Counting from the valence-band top, the study from r²SCAN's energies, in HSE06's gap of 6.4 eV, has (+6/+5) at 2.64 eV; (+5/+4) at 2.66 eV; (+4/+3) at 2.68 eV; (+3/+2) at 2.92 eV; (+2/+1) at 4.39 eV; (+1/0) at 4.61 eV. Not all of that study's levels are settled.", "At a charge of +3, with one unpaired electron and 68% of the atoms' spin on one Mo, it has 8 O at 2.09 to 2.22 Å. At a charge of +2, it has 8 O at 2.11 to 2.25 Å. At a charge of +1, with one unpaired electron and 72% of the atoms' spin on one Mo, it has 6 O at 2.12 to 2.19 Å.", "The defect's own relaxation in DD-RSH-CAM gained 0.13 eV at +6, 0.07 eV at +5, 0.05 eV at +4, 0.03 eV at +3, 0.03 eV at +2, 0.03 eV at +1 and 0.04 eV at 0.", "The following capture's numbers are only for information, and aren't settled, since its level isn't. At a charge of +3 the defect can capture an electron from the conduction-band bottom, which frees 3.84 eV. Of that relaxation, 0.46 eV is the correction for the cell's size, mostly for the ions' polarisation beyond it. The motion and its forces are only those within the cell. By the forces that set off that motion, the phonons' mean energy is 63 meV, and so the Huang–Rhys factor is 17. That makes the band 0.61 eV wide at half its height in the cold, and 0.67 eV at 300 K. The two states' parabolas cross 1.8 eV up, which is the classical barrier to capture without light. Any error in DD-RSH-CAM's gap passes into these energies.", "At a charge of 0 at least one starting structure didn't settle, or moved atoms too far out for this cell, and is left out. Where Mo has a partly filled d or f shell, its levels are less sure, since its starting structures and spins come from semilocal functionals, and a hybrid too can misplace such a shell. At a charge of +6 the search's last stage found a form 1.9 eV lower in PBEsol. It isn't counted, since it moved atoms too far out for this cell, may have distorted the crystal as a whole, or didn't settle in r²SCAN, so such a state isn't ruled out, and the energy and levels at that charge may be off by as much. At a charge of +5 the search's last stage found a form 1.2 eV lower in PBEsol. It isn't counted, since it moved atoms too far out for this cell, may have distorted the crystal as a whole, or didn't settle in r²SCAN, so such a state isn't ruled out, and the energy and levels at that charge may be off by as much. No run was made at a negative charge, since the search stops where PBEsol shows no level of the defect's own for more electrons, so such a state isn't ruled out. At a charge of +6 the correction for the cell's size is 1.8 eV. It takes the charge as a point, and hasn't been tested here at so high a charge, so what rests on that state is less sure than usual."]}, "run_times": ["HSE06 single point, with a search for lower states, in our DFT code, 2 runs (60 to 61 atoms): 285 to 318 s each on 8 vCPUs (AMD EPYC, Intel Xeon).", "HSE06 relaxation, with a search for lower states, in our DFT code, 9 runs (60 to 61 atoms): 189 to 1,797 s each on 8 vCPUs (AMD EPYC, Intel Xeon).", "HSE06 band edges of the host in our DFT code (6 atoms): 10 s on 16 vCPUs (AMD EPYC).", "HSE06 relaxation of the host's own cell in our DFT code (6 atoms): 26 s on 8 vCPUs (Intel Xeon).", "HSE06 band edges of the host in our DFT code (6 atoms): 33 s on 8 vCPUs (Intel Xeon).", "DD-RSH-CAM single point, with a search for lower states, in our DFT code, 2 runs (60 to 61 atoms): 290 to 470 s each on 8 vCPUs (AMD EPYC, Intel Xeon).", "DD-RSH-CAM relaxation, with a search for lower states, in our DFT code, 9 runs (60 to 61 atoms): 292 to 2,034 s each on 8 vCPUs (AMD EPYC, Intel Xeon).", "DD-RSH-CAM band edges of the host in our DFT code (6 atoms): 11 s on 16 vCPUs (AMD EPYC).", "DD-RSH-CAM relaxation of the host's own cell in our DFT code (6 atoms): 35 s on 8 vCPUs (AMD EPYC).", "DD-RSH-CAM band edges of the host in our DFT code (6 atoms): 24 s on 8 vCPUs (AMD EPYC).", "HSE06 single point of a reference in our DFT code (1 atoms): 21 s on 8 vCPUs (AMD EPYC).", "r²SCAN single point, with a search for lower states, in our DFT code, 8 runs (60 to 61 atoms): 50 to 198 s each on 8 vCPUs (AMD EPYC, Intel Xeon).", "r²SCAN single point of a reference in our DFT code (1 atoms): 4 s on 8 vCPUs (AMD EPYC).", "G₀W₀ of the host in our DFT code (6 atoms): 6 s on 16 vCPUs (AMD EPYC).", "G₀W₀ of a doped supercell in our DFT code, 4 runs (61 atoms): 45 to 53 s each on 16 vCPUs (AMD EPYC)."]}